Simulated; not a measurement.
{"formula": "CaSn5Te6", "space_group": "C2/m", "property": "spin–orbit splittings at the band edges", "method": {"name": "r²SCAN with spin–orbit coupling", "program": "dft", "known_error": "In our tests on 11 semiconductors with no atom heavier than tellurium, r²SCAN's split-off energies were typically 5% under the measured ones (in Carrier and Wei, arXiv:cond-mat/0403409), while its gaps are usually too narrow, and its spin splittings have had only one test against measurement (Sakano et al., arXiv:1205.3005)."}, "notes": ["The bands, and so the gap, were made self-consistent with spin–orbit coupling, with no atom moved.", "The crystal has an inversion, which with time reversal keeps every level twofold, so no band's spins are split.", "Coordinates of k are in the reciprocal axes of the conventional cell.", "The remaining notes are on the crystal's structure and ground state.", "The ground state's two gaps alone don't show whether spin–orbit coupling has inverted the bands.", "Without spin–orbit coupling, a narrow gap in r²SCAN+rVV10 of a compound of Sb, Te, Hg or Tl can be too wide as well as too narrow.", "With spin–orbit coupling a gap in r²SCAN+rVV10 is usually too narrow, unless the bands are inverted, so it needn't be nearer the real one than the gap without."], "caution": "Some of these results are doubtful; see the notes after them.", "structure": {"cell": {"a": 7.772, "b": 13.464, "c": 7.777, "beta": 109.44}, "sites": [["Ca", "2a", 0, 0, 0], ["Sn", "2d", 0, 0.5, 0.5], ["Sn", "4g", 0, 0.3319, 0], ["Sn", "4h", 0, 0.1641, 0.5], ["Te", "4i", 0.2506, 0, 0.7516], ["Te", "8j", 0.2498, 0.1667, 0.2497]], "relaxed_in": "r²SCAN+rVV10", "starting_structure": "a calculated one from the Alexandria database"}, "values": {"r²SCAN_gap_without_the_coupling_eV": 0.52, "r²SCAN_gap_with_the_coupling_eV": 0.34, "valence_top_at": "zone-boundary point k = (0, 1, 0)", "conduction_bottom_at": "zone-boundary point k = (0, 1, 0)", "valence_spin_splitting_meV": 0, "valence_spin_splitting_coefficient_α_eV_Å": 0, "conduction_spin_splitting_meV": 0, "conduction_spin_splitting_coefficient_α_eV_Å": 0}, "ground_state": {"method": "r²SCAN+rVV10", "program": "dft", "energy_above_hull_meV_per_atom": 21, "magnetic_order": "none"}, "notes_on_the_results": {"notes": ["In so narrow a gap the coupling may have inverted the bands, which this calculation doesn't check.", "Without the coupling, the conduction edge at the zone-boundary point k = (0, 1, 0) has three levels within 223 meV. With it, the second pair of levels there lies 338 meV higher than the first, and the third 496 meV higher. The closest fit to one threefold level has a split-off energy of 378 meV. That doesn't count as a value, since without the coupling another level lies only 193 meV beyond them, and may be among those pairs.", "Without the coupling, the valence edge isn't a threefold level that lies clear of the other bands, so it gets no split-off energy."]}, "run_times": {"this_property": ["r²SCAN single point, 2 runs (12 atoms): 13 s (3×3×3 k-mesh) and 25 s (108 k-points) on 4 vCPUs (AMD EPYC).", "r²SCAN single point with band energies, 2 runs (12 atoms, 4×4×4 k-mesh): 10 s (bands at 35 k-points) and 19 s (bands at 95 k-points) on 16 vCPUs (AMD EPYC).", "r²SCAN+SOC single point with band energies (12 atoms, 36 k-points, with a search for the band edges over many further k-points): 20 s on 16 vCPUs (AMD EPYC).", "Together these used 16 vCPU-minutes."]}}